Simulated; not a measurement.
{"film": "Mo", "face": "Mo(111)", "precursor": "Mo(CO)6", "co_reactants": ["O3", "H2"], "about": "A calculated cycle of thermal atomic layer deposition (ALD), in growth on one face of the film itself, so it says nothing of nucleation on another material. Its values are calculated, and use a measurement only where they say so. The precursor and the process may never have been tried, and volatility wasn't calculated. * marks an adsorbed species, (g) a gas and (s) a solid. Formulas show which atoms are joined, and no multiple bonds.", "caveat": "In rev-vdW-DF2's tests of this slab with Cl, CO and an adatom, a finer k-mesh than the energies' moved an energy of adsorption by up to 0.03 eV (1.5%), a wider cell (where the site was the same) by 0.010 eV (0.6%), and more held layers by 0.06 eV (3.7%), where the percentages are of those energies' mean size.", "series": ["Thermal ALD on Mo(111) with O3 and then H2, in which the metal's precursor changes", "Thermal ALD on Mo(111) from Mo(CO)6, in which the co-reactant changes", "Thermal ALD from Mo(CO)6 and O3 and then H2, in which the film or its face changes"], "conditions": "Mo(CO)6 at 10 Pa for 2 s, then O3 at 100 Pa for 10 s, then H2 at 100 Pa for 10 s, each followed by 5 s in vacuum.", "method": {"slab": "The slab was cut from the crystal at rev-vdW-DF2's lattice (a = 3.149 Å), and is 9.7 Å thick, with its lowest 50% of atoms held. In rev-vdW-DF2 its surface energy is 8% above that of the lowest face that was tried, (110).", "dft": "Plane-wave PAW DFT in our DFT code. Each adsorbed fragment and each step was calculated alone on a slab about 11 to 14 Å wide. Learned potentials proposed poses and paths, and rev-vdW-DF2 gave the structures and the adsorbates' harmonic vibrations. r²SCAN+rVV10, optB88-vdW and RPBE are single points on those. optB88-vdW is close kin to rev-vdW-DF2, so their agreement shows little. RPBE has no dispersion, and can leave a molecule unbound on those structures, which acts as a false barrier to its landing, so its kinetics means little for bulky precursors.", "network": "The steps were listed by rule: the loss of each ligand, the scissions of small fragments, chosen transfers of H and of ligands, and the ways to volatile products. A step outside that list may be faster. A metal complex or silane that any of our cycles doses is taken only in the pose in which it lands, even where a step makes it on the face. Some have a form that is lower by 0.2 to about 2 eV, so such a step can be far too slow. No step here joins C* to C2*, which can matter. ", "rates": "Harmonic transition-state theory, on the adsorbates' own modes less a saddle's lowest, with those under 50 cm⁻¹ raised to that, and ideal gases with their full entropy. There's no tunnelling, and equivalent paths count once. Diffusion and a molecule's landing in its adsorbed state are assumed to have no barrier. An atom joins or leaves a solid, with no barrier, as a bare adatom. On a flat face a lone one usually lies well above the solid, so the last ligand may leave more easily at a real step or island. A metal atom can also do so with one of the face's O, as at a kink, and in a further run with one halogen. Either can give etching, which may or may not be real. Where DFT's layers of a compound film's own elements, or of Al or Zn, gather into islands, atoms also pass straight between those and the solids, which can speed etching as well as growth, though a step's values are a lone adatom's. Other atoms first have to leave theirs.", "simulation": "Our own mean-field rate equations, with 15 sites a nm² and nothing fitted to measurements, ran from the clean face for up to 100 cycles. Residues can go on building up for thousands, so even a growth that isn't marked as still changing may later fall, or stop. By-products never return, one with a metal, Si or B but no C or H leaves no faster than its vapour pressure in that functional allows (where it isn't also a reactant, and the calculated solids and 100 Pa of O2 can make it up; RPBE's is often many powers of ten above the others', and can give false etching), and the face keeps its structure. In a cycle, residues stay on top and block the face, and a solid that their chemical potentials favour is only noted. The precursor was also run by itself, on the steps that all its cycles on this face share, and once more with its metal's carbides, nitrides, oxides and phosphides free to grow and one atomic layer of the film within reach. Any carbon of its own can also become graphite, with no barrier, in a third such run, and in no other. In those three its own O, and its N except on a nitride, are crowded as its other fragments are. No other solid has a surface of its own, so the model can miss the growth of an oxide that ends a real window. The cycles ended sooner only where they repeated exactly, or were very slow to integrate. Any others are marked as still changing if their deposit varied by over 5% plus 0.005 atoms a nm² in the last 30, unless they swing. A swing's mean can depend on the time steps. Bare foreign adatoms that are under 1e-20 a site name no solid, unless the face also holds islands of them, or bare carbon chains.", "crowding": "A fragment's binding weakens as in DFT's layers of it, or of one with the same two or more atoms other than H, and steeply beyond the densest, which a small cell can make too sharp for a large ligand. Any other, and NH3, is raised by the layer's spreading pressure times its van der Waals footprint, and if it's volatile by at most its binding. Any attraction in DFT's layers is left out, unless single atoms gather into islands. A gas with a calculated vapour pressure counts as volatile above 1e-4 Pa, a sharp switch that can itself start or stop the growth. Only this cycle's own layers lend their curves, so another cycle on this face may crowd the same fragment differently. A molecule that may lie on top of the layer takes almost no room, so one that evaporates slowly can pile up past a layer. A metal complex's saddle is raised as its reactants are, and any other by the mean of its two sides. There are no hydrogen bonds between unlike species, so NH3 and H2O are hindered too much. In 5678 of our rev-vdW-DF2 calculations of a fragment or a saddle in a layer of another, made after this rule was chosen, the mean rise was 0.52 eV, and 0.80 eV by this rule, whose mean error was 0.50 eV (77% of the rises' mean size). 40% of those layers were of O, CO, Cl or F, and 75% on pure metals. A full layer can jam, since a step's products need their whole size in it, which can give a false lack of growth. Growth can be very sensitive to those sizes: making one residue 7% smaller cut one cycle's a hundredfold, and giving fragments that differ only in H their own sizes, in place of one, moved some onsets by over 200 K, in several functionals alike. The model also assumes that H crowds only H, that bare metal atoms crowd only each other, that a co-reactant's own O, N, halogen, Si, B, Al or Zn species crowd only each other (but for O beside a halide or oxide precursor), and that all the rest crowd each other. In DFT's layers those groups do crowd each other. The assumption stands in for a real layer's defects and for reactions on top of it, so the groups' amounts can add up to more than a real face holds. One further run has a single group. Here an adsorbed metal atom with two or more O and nothing else is crowded as those O are, since by its footprint it would take the place of a layer of O. DFT's few cells of such oxides among O crowd them less than that, so their escape may be underestimated."}, "checks_against_measurements": ["This model missed our pass mark against published processes (70% of each outcome right, and temperatures within 50 K, better than guessing their median and 75% in order). So did an earlier version, whose cases guided its changes. It ran at its own doses, on flat faces, and is fitted to no case, but wasn't built blind to any. Growth counted, self-limited or not, at any temperature that the paper tried, unless one foreign solid stayed favoured. The figures are rev-vdW-DF2's. Its new cases are too few for a pass. Of 6 processes that grew the metal, it grew it in 3, but all of those are just old cases with one more dose. In 6 that grew an oxide or a nitride, it grew no metal, but nothing else either. For 7 precursors, its temperatures of decomposition were a mean 219 K from the published ones (42% of the absolute temperature; +162 K with its sign), or 120 K (23%; +40 K) if their carbon can become graphite, against 85 K for guessing their median. Many of the published ones are only upper bounds, and one is disputed. On the old cases, which are no test of the changes, it grew the metal in 19 of the 24 that did (RPBE in 4, and rev-vdW-DF2 in 2 if every adsorbate crowds every other), and wrongly in 3 of the 11 that didn't. It was off by 78 K (16%; +58 K) in 18 lowest reported temperatures of growth, against 47 K for guessing, and by 267 K (50%; +255 K) in 8 of decomposition, or 126 K (24%; +37 K) with graphite, against 86 K. Temperatures outside 50 to 650 °C count as those ends, and without graphite 9 of the 15 precursors didn't decompose below 650 °C. Most of the processes that grew the metal burn the ligands of Ru, Rh or Ir, and none confirms the model's growth from a chloride, or of a silicide or an aluminide.", "The model also missed our pass mark on published processes for Co, Cu, Ni, Pt, W and four nitrides, with no silicide or aluminide among them. They were listed beforehand, but the model was then changed after runs on closely related cycles, and a few weren't calculated. In rev-vdW-DF2 it grew the metal in 13 of 15 that did (7 if every adsorbate crowds every other, and 4 in RPBE), though two of those were only a Cu precursor's own decomposition. The count stayed at 13 until more of nitrogen's steps were added, which made it 14, but that came after these results had been seen, so the gain is no test. It grew the metal in just 2 of 12 more that had been set aside as poorer tests. It grew a conducting nitride in 2 of 10 that did, and only from 450 °C. Of 28 that gave an oxide, another nitride or nothing, it wrongly grew the conductor in 11 (4 with that crowding), and nothing in 14. With O₂ or O₃ as the only co-reactant, all 12 processes of Co, Cu, Ni and W really gave oxides, but it gave the metal in 7. It was off by a mean 122 K (23% of the absolute temperature; +89 K with its sign) in 11 lowest reported temperatures of growth, most of all on the nitrides, against 79 K for guessing their median. In 11 temperatures of decomposition, many only bounds and none on Cu or Ni, it was off by 264 K (51%; +264 K), or 135 K (26%; +84 K) with graphite, against 66 K. Those figures count as 650 °C the 2 that didn't grow below that, and the 7 that didn't decompose (1 with graphite).", "Against the tabulated enthalpies of 26 whole reactions of 12 precursors (halides, carbonyls and RuO₄), for each molecule of precursor, the mean absolute error was 1.57 eV (47% of the mean size) in rev-vdW-DF2, 1.59 (47%) in r²SCAN+rVV10, 1.94 (57%) in optB88-vdW and 1.76 (52%) in RPBE. Every one was too far uphill in every method, so the methods' spread doesn't show this error. VASP repeated three of them in all but RPBE, and was a further 0.05 to 0.36 eV uphill (2% to 13% of the error). In rev-vdW-DF2, 93 differences between them of over 0.3 eV (5.1 on average) were 15% off, and 95% had the right sign. So rev-vdW-DF2 missed our pass mark (0.5 eV and 15%). For 3 that burn two precursors' ligands, the mean absolute error was 5.53 eV (8.9% of the mean size) in rev-vdW-DF2, 4.46 (7.1%) in r²SCAN+rVV10, 5.67 (9.1%) in optB88-vdW and 4.88 (7.8%) in RPBE. So rev-vdW-DF2 missed our pass mark (the same).", "Against 15 barriers of small molecules on Ru, Rh, Ir and NiAl, derived from measurements (three are those of functionals that match molecular beams, one of them RPBE), the mean absolute error was 0.41 eV (46% of the mean size) in rev-vdW-DF2, 0.50 (55%) in r²SCAN+rVV10, 0.35 (39%) in optB88-vdW and 0.16 (18%) in RPBE. On average rev-vdW-DF2 put the 7 from the gas 0.56 eV (77%) too low, the 5 splittings on the surface 0.29 eV (31%) too low and the 3 recombinations 0.28 eV (22%) too high. In rev-vdW-DF2, 29 differences between them of over 0.2 eV (0.87 on average) were 58% off, and 86% had the right sign. So rev-vdW-DF2 missed our pass mark (0.2 eV and 25%, with differences under 50% off and 85% right in sign). RPBE met it. Trends between faces are barely tested. No measured case had a halogen, a precursor or a large ligand, or was on Mo or a silicide.", "Against 9 binding energies of H, O and small molecules on Ru, Rh and Ir, derived from measurements, the mean absolute error was 0.33 eV (29% of the mean size) in rev-vdW-DF2, 0.49 (43%) in r²SCAN+rVV10, 0.33 (29%) in optB88-vdW and 0.29 (25%) in RPBE. In rev-vdW-DF2, all of them were too strong. RPBE's error is mostly that of NH₃ and two alkanes, which it binds too weakly or not at all. In rev-vdW-DF2, 7 differences between them of over 0.2 eV (0.61 on average) were 25% off, and 100% had the right sign. So rev-vdW-DF2 missed our pass mark (0.2 eV and 25%, with differences under 50% off and 85% right in sign). Trends between faces are barely tested. No measured case had a halogen, a precursor or a large ligand, or was on Mo or a compound."], "this_network": {"fragments": 47, "steps": {"with a saddle": 85, "dropped, since a fragment of theirs falls apart by itself": 2}, "layers": 10}, "how_steps_are_given": "Each functional's list is the reaction energy and the barrier (electronic, in eV), and log10 of the rate constant per second at 200, 300 and 400 °C. All are for the bare face, and count from reactants that lie apart, so crowding changes them. A rate is the constant times each reactant's coverage, and a landing's is for one site at its dose's pressure. The bonds and the prefactor are rev-vdW-DF2's, and the prefactor goes with the electronic barrier at 300 °C. The lists of fastest steps rank only scissions, chosen transfers and desorption, and not additions or most other reverse steps, which may be faster.", "cycle": {"simulation": "rev-vdW-DF2's at 100 °C", "outcome": "self-limited growth, with solid MoO2 favoured", "its last cycle's balance for each Mo atom, to two figures, without traces but with side reactions, which an endless supply of gas can make huge": "Mo(CO)6(g) + 6.2e+06 O3(g) → Mo(s) + 4.5 CO2(g) + 1.5 CO(g) + 9.2e+06 O2(g)", "doubt": "For its gases to leave at 100 °C, the model's crowding has to weaken their binding: O2's by at least 6.1 eV. On a real face they may stay, or react in another way.", "route": "One closed route along that cycle's net flows, for one unit of Mo. Others run beside it, so its net reaction needn't be the balance. On balance this route takes up no H2.", "net": {"reaction": "Mo(CO)6(g) + 2 O3(g) → Mo(s) + 6 CO2(g)", "electronic energy, and free energy at 200, 300 and 400 °C with each gas at 1 bar, in eV": {"rev-vdW-DF2": [-16.71, -18.09, -18.4, -18.71], "r²SCAN+rVV10": [-17.73, -19.11, -19.42, -19.73], "optB88-vdW": [-16.53, -17.91, -18.23, -18.53], "RPBE": [-16.78, -18.15, -18.47, -18.77]}, "agreement": "The functionals agree on the sign at 300 °C, where they differ by up to 1.19 eV, or 6% of its mean size.", "by_other_methods": {"about": "Enthalpy at 298 K, partly from measurement. The gases and the solid's free atoms are in each method, in Gaussians, with rev-vdW-DF2's vibrations. The atoms condense by their elements' measured enthalpies of sublimation (CRC Handbook, 2000), and a compound forms from its elements in rev-vdW-DF2. It has no spin–orbit coupling, whose lowering of a heavy atom would put deposition further downhill. No rate or simulation uses it. Against the tabulated enthalpies of 12 reductions of gaseous halides and oxides by H₂, the mean absolute error was 0.46 eV (20% of the mean size) in ωB97M-V, 0.55 (23%) in ωB97M(2) and 0.35 (15%) in CCSD(T). So ωB97M-V missed our pass mark (0.5 eV and 15%). On the 26 reactions by which the slabs' methods were checked, the mean absolute error was 0.72 eV (21% of the mean size) in ωB97M-V, 0.85 (25%) in ωB97M(2) and 0.32 (9.4%) in CCSD(T). On the 3 that burn ligands, the mean absolute error was 1.68 eV (2.7% of the mean size) in ωB97M-V, 1.68 (2.7%) in ωB97M(2) and 0.32 (2.1%) in CCSD(T) (on the 1 that gave a value). No scored case had Rh or Ir.", "enthalpy_at_25_°C_eV": {"CCSD(T)": -17.82, "ωB97M-V": -18.95, "ωB97M(2)": -18.1}}}, "doses": [{"dose": "Mo(CO)6", "sum": "Mo(CO)6(g) + 6 O* → Mo(s) + 6 CO2(g)", "steps": [{"step": "Mo(CO)6(g) → Mo(CO)6*", "rev-vdW-DF2": [-4.41, 0.0, 3.7, 3.7, 3.6], "r²SCAN+rVV10": [-5.01, 0.0, 3.7, 3.7, 3.6], "optB88-vdW": [-4.12, 0.0, 3.7, 3.7, 3.6], "RPBE": [-1.82, 0.0, 3.7, 3.7, 3.6]}, {"step": "Mo(CO)6* → Mo(CO)5* + CO*", "rev-vdW-DF2": [-1.07, 0.09, 11.8, 11.9, 12.0], "r²SCAN+rVV10": [-1.22, 0.09, 11.7, 11.9, 12.0], "optB88-vdW": [-0.95, 0.06, 12.0, 12.2, 12.2], "RPBE": [-0.67, 0.01, 12.6, 12.6, 12.7], "bonds_at_the_saddle": "Mo–C 2.49 Å", "log10_prefactor": 12.7}, {"step": "Mo(CO)5* → Mo(CO)4* + CO*", "rev-vdW-DF2": [-0.93, 0.13, 11.1, 11.4, 11.6], "r²SCAN+rVV10": [-1.0, 0.17, 10.6, 11.0, 11.3], "optB88-vdW": [-0.92, 0.07, 11.7, 11.9, 12.0], "RPBE": [-1.14, 0.0, 13.0, 13.1, 13.1], "bonds_at_the_saddle": "Mo–C 2.75 Å", "log10_prefactor": 12.5}, {"step": "Mo(CO)4* → Mo(CO)3* + CO*", "rev-vdW-DF2": [-0.21, 0.06, 12.3, 12.4, 12.5], "r²SCAN+rVV10": [-0.11, 0.07, 12.2, 12.4, 12.5], "optB88-vdW": [-0.22, 0.05, 12.4, 12.5, 12.6], "RPBE": [-0.68, 0.01, 12.9, 12.9, 12.9], "bonds_at_the_saddle": "Mo–C 2.78 Å", "log10_prefactor": 13.0}, {"step": "Mo(CO)3* → Mo(CO)2* + CO*", "rev-vdW-DF2": [-0.11, 0.19, 9.7, 9.8, 10.0], "r²SCAN+rVV10": [-0.17, 0.01, 11.6, 11.5, 11.4], "optB88-vdW": [0.08, 0.32, 8.3, 8.7, 9.0], "RPBE": [0.66, 0.96, 1.4, 3.0, 4.2], "bonds_at_the_saddle": "Mo–C 2.60 Å", "log10_prefactor": 11.5}, {"step": "Mo(CO)2* → Mo(CO)* + CO*", "rev-vdW-DF2": [0.11, 0.39, 9.4, 10.2, 10.7], "r²SCAN+rVV10": [0.08, 0.34, 9.9, 10.6, 11.0], "optB88-vdW": [0.12, 0.36, 9.8, 10.4, 10.9], "RPBE": [0.05, 0.28, 10.5, 11.1, 11.5], "bonds_at_the_saddle": "Mo–C 3.41 Å", "log10_prefactor": 13.6}, {"step": "Mo(CO)* → Mo* + CO*", "rev-vdW-DF2": [-0.26, 0.13, 11.1, 11.3, 11.5], "r²SCAN+rVV10": [-0.15, 0.2, 10.3, 10.7, 11.0], "optB88-vdW": [-0.23, 0.13, 11.1, 11.3, 11.5], "RPBE": [-0.24, 0.17, 10.7, 11.0, 11.2], "bonds_at_the_saddle": "Mo–C 2.43 Å", "log10_prefactor": 12.5}, {"step": "CO* + O* → CO2*", "times": "6", "rev-vdW-DF2": [0.59, 1.16, 0.4, 2.6, 4.1], "r²SCAN+rVV10": [0.58, 1.12, 0.9, 2.9, 4.4], "optB88-vdW": [0.52, 1.18, 0.2, 2.4, 4.0], "RPBE": [0.25, 1.17, 0.3, 2.5, 4.0], "bonds_at_the_saddle": "O–C 1.57 Å", "log10_prefactor": 12.8}, {"step": "CO2* → CO2(g)", "times": "6", "rev-vdW-DF2": [2.0, 2.0, -4.9, -1.3, 1.3], "r²SCAN+rVV10": [2.23, 2.23, -7.4, -3.3, -0.4], "optB88-vdW": [2.03, 2.03, -5.2, -1.5, 1.1], "RPBE": [1.29, 1.29, 2.6, 5.0, 6.6], "log10_prefactor": 16.4}, {"step": "Mo* → Mo(s)", "reaction_energy_eV": {"rev-vdW-DF2": -0.21, "r²SCAN+rVV10": -0.24, "optB88-vdW": -0.19, "RPBE": -0.17}}]}, {"dose": "O3", "sum": "2 O3(g) → 6 O*", "steps": [{"step": "O3(g) → 3 O*", "times": "2", "note": "No minimum was found for O3*, whose pieces stand for it.", "rev-vdW-DF2": [-12.58, 0.0, 5.1, 5.0, 5.0], "r²SCAN+rVV10": [-13.39, 0.0, 5.1, 5.0, 5.0], "optB88-vdW": [-12.69, 0.0, 5.1, 5.0, 5.0], "RPBE": [-11.01, 0.0, 5.1, 5.0, 5.0]}]}]}, "competing_reactions": {"fastest_steps_of_each_reactant_and_ligand": {"Mo(CO)6*": [{"step": "Mo(CO)6* → Mo(CO)5* + CO*", "values": "as above"}, {"step": "Mo(CO)6* + O* → Mo(CO)5* + CO2*", "rev-vdW-DF2": [-0.49, 1.35, -0.6, 1.9, 3.7], "r²SCAN+rVV10": [-0.64, 1.34, -0.5, 2.0, 3.8], "optB88-vdW": [-0.43, 1.34, -0.5, 2.0, 3.8], "RPBE": [-0.42, 1.26, 0.3, 2.7, 4.3], "bonds_at_the_saddle": "Mo–C 3.15 Å, C–O 1.60 Å", "log10_prefactor": 13.8}, {"step": "Mo(CO)6* → Mo(CO)6(g)", "rev-vdW-DF2": [4.41, 4.41, -27.4, -19.1, -13.3], "r²SCAN+rVV10": [5.01, 5.01, -33.8, -24.4, -17.8], "optB88-vdW": [4.12, 4.12, -24.3, -16.6, -11.2], "RPBE": [1.82, 1.82, 0.2, 3.7, 6.1], "log10_prefactor": 19.7}], "H2*": [{"step": "H2* → H2(g)", "rev-vdW-DF2": [0.22, 0.22, 12.4, 12.7, 12.9], "r²SCAN+rVV10": [0.3, 0.3, 11.6, 12.0, 12.3], "optB88-vdW": [0.19, 0.19, 12.8, 13.0, 13.1], "RPBE": [0.03, 0.03, 13.0, 13.1, 13.1], "log10_prefactor": 14.7}, {"step": "H2* → 2 H*", "rev-vdW-DF2": [-0.9, 0.1, 12.6, 12.6, 12.7], "r²SCAN+rVV10": [-1.05, 0.07, 12.9, 12.9, 12.9], "optB88-vdW": [-0.91, 0.12, 12.4, 12.5, 12.5], "RPBE": [-0.9, 0.1, 12.6, 12.6, 12.7], "bonds_at_the_saddle": "H–H 1.21 Å", "log10_prefactor": 13.5}], "CO*": [{"step": "CO* → C* + O*", "rev-vdW-DF2": [-0.9, 0.64, 6.4, 7.5, 8.3], "r²SCAN+rVV10": [-0.99, 0.66, 6.3, 7.4, 8.2], "optB88-vdW": [-0.9, 0.64, 6.4, 7.5, 8.3], "RPBE": [-0.62, 0.81, 4.6, 6.0, 7.0], "bonds_at_the_saddle": "C–O 1.76 Å", "log10_prefactor": 13.2}, {"step": "CO* → CO(g)", "rev-vdW-DF2": [2.03, 2.03, -5.0, -1.3, 1.3], "r²SCAN+rVV10": [2.18, 2.18, -6.6, -2.6, 0.1], "optB88-vdW": [1.92, 1.92, -3.8, -0.3, 2.1], "RPBE": [1.42, 1.42, 1.5, 4.0, 5.8], "log10_prefactor": 16.6}]}, "the_precursor_alone": {"about": "One dose and purge of the precursor on the clean face at 400 °C, in rev-vdW-DF2's simulation.", "gases_given_off_less_taken_up_per_nm2": {"CO(g)": 3200, "Mo(CO)6(g)": -540, "CO2(g)": 0.78}, "left_on_each_nm2": {"O*": 4.8, "C2*": 2.8, "Mo*": 0.97}, "one_of_its_routes": "Mo(CO)6(g) → Mo(s) + 6 CO(g)", "steps": [{"step": "Mo(CO)6(g) → Mo(CO)6*", "values": "as above"}, {"step": "Mo(CO)6* → Mo(CO)5* + CO*", "values": "as above"}, {"step": "Mo(CO)5* → Mo(CO)4* + CO*", "values": "as above"}, {"step": "Mo(CO)4* → Mo(CO)3* + CO*", "values": "as above"}, {"step": "Mo(CO)3* → Mo(CO)2* + CO*", "values": "as above"}, {"step": "Mo(CO)2* → Mo(CO)* + CO*", "values": "as above"}, {"step": "Mo(CO)* → Mo* + CO*", "values": "as above"}, {"step": "CO* → CO(g)", "times": "6", "values": "as above"}, {"step": "Mo* → Mo(s)", "values": "as above"}]}, "by_thermodynamics": {"about": "Each reactant's most favourable overall reaction by itself or with the film, whatever its rate, among the calculated solids and this network's gases, by rev-vdW-DF2's free energy at 300 °C.", "Mo(CO)6": {"reaction": "14 Mo(s) + Mo(CO)6(g) → 6 Mo2C(s) + 3 MoO2(s)", "electronic energy, and free energy at 200, 300 and 400 °C with each gas at 1 bar, in eV": {"rev-vdW-DF2": [-12.88, -11.18, -10.78, -10.4], "r²SCAN+rVV10": [-13.41, -11.72, -11.31, -10.93], "optB88-vdW": [-13.02, -11.33, -10.93, -10.54], "RPBE": [-7.84, -6.15, -5.75, -5.36]}, "agreement": "The functionals agree on the sign at 300 °C, where they differ by up to 5.56 eV, or 57% of its mean size."}, "O3": {"reaction": "3/2 Mo(s) + O3(g) → 3/2 MoO2(s)", "electronic energy, and free energy at 200, 300 and 400 °C with each gas at 1 bar, in eV": {"rev-vdW-DF2": [-10.72, -9.65, -9.43, -9.23], "r²SCAN+rVV10": [-11.53, -10.45, -10.24, -10.03], "optB88-vdW": [-11.21, -10.13, -9.92, -9.71], "RPBE": [-9.26, -8.18, -7.97, -7.76]}, "agreement": "The functionals agree on the sign at 300 °C, where they differ by up to 2.27 eV, or 24% of its mean size."}, "H2": "none"}, "decomposition_in_the_gas": {"method": "Single points in Gaussian bases in our DFT code, on PBE0-D3(BJ) structures, for the single steps that a search with the learned potential OrbMol-v2 found likeliest. Saddles have transition-state theory's rates, and bonds that break without one a ceiling, from rejoining at every collision. The rates are for 10 Pa of the vapour in 100 Pa of N2, and are forward ones alone, so less is lost where the products rejoin. Surfaces, chains and routes of several steps aren't counted, and can be far faster. Against 5 measured rates of silanes' and aluminium alkyls' eliminations at high pressure, the rates were off by a mean factor of 18.1 in ωB97M-V, 19.8 in PBE0-D3(BJ) and 86.0 in r²SCAN-D4. As free-energy barriers, in ωB97M-V, 8 differences between them of over 0.2 eV (0.68 on average) were 29% off, and 100% had the right sign. So ωB97M-V missed our pass mark (tenfold, with differences under 50% off and 85% right in sign). No transition metal's rate was checked, nor the slowing at low pressure. These rates aren't in the simulation.", "Mo(CO)6": {"fastest_at_400_°C": "Mo(CO)6 → Mo(CO)5 + CO", "log10 of a ceiling on the calculated channels' forward rate per second at 200, 300 and 400 °C": {"ωB97M-V": [1.6, 4.4, 5.6], "PBE0-D3(BJ)": [0.0, 3.2, 5.1], "r²SCAN-D4": [0.0, 3.2, 5.1], "ωB97M(2)": [0.3, 3.5, 5.2], "CCSD(T)": [1.2, 4.1, 5.5]}}, "O3": {"fastest_at_400_°C": "O3 → O2 + O", "log10 of a ceiling on the calculated channels' forward rate per second at 200, 300 and 400 °C": {"ωB97M-V": [0.5, 1.8, 2.7], "PBE0-D3(BJ)": [0.5, 1.8, 2.7], "r²SCAN-D4": [-1.4, 0.2, 1.4], "ωB97M(2)": [0.3, 1.6, 2.5], "CCSD(T)": [-1.6, 0.1, 1.3]}}, "H2": {"fastest_at_400_°C": "H2 → 2 H", "log10 of a ceiling on the calculated channels' forward rate per second at 200, 300 and 400 °C": {"ωB97M-V": [-39.8, -31.6, -25.8], "PBE0-D3(BJ)": [-38.0, -30.1, -24.5], "r²SCAN-D4": [-39.4, -31.3, -25.6], "ωB97M(2)": [-39.8, -31.6, -25.8], "CCSD(T)": [-40.2, -31.9, -26.1]}}}}, "simulated_growth": {"about": "Simulated every 25 °C. Growth is the metal's atoms a nm² in the last cycle, and counts from 0.15. It's unlimited, as in chemical vapour deposition, if it's over 30 or if a dose of the precursor by itself still deposits over a quarter as much after 200 to 1,900 s of it, on the shared steps, which lack any traps or routes that this cycle's add. That deposit may then still be changing, by tenfold or more. What one reactant deposits otherwise is named at about that share, and etching is a net loss of the metal. Such rates assume an endless supply of gas. Self-limited growth needn't be saturated, since the cycle may clear the residues that stop a reactant by itself. A window is where growth is self-limited, the metal's share of the deposit is within 9 at.% of the film's, the precursor doesn't go on depositing with its residues, and no foreign solid is named. One is named only if it's favoured at the end of every dose (in unlimited growth, of the precursor's), among the elements and the incomplete set of compounds, nearly all binary, that were calculated. The face also has to hold over one atom a nm² of each of its foreign elements, even if only in whole ligands, so a solid may be favoured within a window too. Of several, the one that gains most for each of its atoms is named, though another may be more stable. Where the cycles swing, and no solid passes that test in all of them, one that passes it in over half of them is named. Wherever growth passed those tests as self-limited, up to five cycles were also run with the precursor's dose 100 times as long, and likewise with that of any co-reactant with Al or Zn. The precursor's part of a deposit is its metal, and that co-reactant's is all the rest. Unless that part was then under 4.5 atoms a nm², or under 7.5 times the usual growth, whole runs followed with the dose 10 and 100 times as long, and one that swings gives its mean. A rise from one length to the next is steep if each usual dose's length adds over 0.15 atoms a nm², and over a quarter of the usual growth. Growth doesn't count as self-limited where that part passes 45 atoms a nm² (80 for the precursor on a metal, with a co-reactant of Si or B, or with one of Al or Zn where the precursor alone deposits under 0.15) with or after a steep rise, even if it then levels off. Where the hundredfold dose gave under 45, but over 13.5 and over 22.5 times the usual growth, a dose 1,000 times as long was run too, which counts only if its own rise is steep. All those runs start from the clean face, which a longer dose can poison sooner, so a rise can be missed. The amounts are given up to 400 °C, and not for the further runs. All four functionals put every checked deposition from a halide, a carbonyl or RuO4 too far uphill, by about half of its enthalpy's mean size, so a lack of growth, or etching, may be false even where they agree.", "doubt": "At 175 to 200 °C in RPBE the deposit rises in step with the precursor's dose, though the precursor alone deposits almost nothing. That run has only the shared steps, and may crowd the precursor's own O, N or Si differently, so either result may be false. The precursor's carbon has no sink in the model's main runs, so any that stays shuts the face, and limits the growth by assumption. A lack of deposition by the precursor alone, or a window's upper end, is therefore no sign that it's stable. In the other limit, if its carbon can also become graphite with no barrier, which may be too easy, the precursor alone first goes on depositing at 100 °C in rev-vdW-DF2. Only bare C atoms and chains become graphite, so any other fragments can jam the face, and delay that by over 100 K. In r²SCAN+rVV10 the equations couldn't be integrated at some temperatures up to 400 °C, which count as giving no growth. MoO3 leaves as fast as its vapour pressure in the model allows at 625 to 650 °C in rev-vdW-DF2; 300 to 375 °C in RPBE. That rate is an upper bound, and the pressure can be several powers of ten off, so any etching, onset or end of growth there is unsure. Near or below the simulated amounts of O*, DFT's layers rebuild the face or react, so their saturation is unsure, and a real face may go on reacting.", "rev-vdW-DF2": {"outcomes": {"50 to 100 °C": "self-limited growth, with solid MoO2 favoured", "125 to 150 °C": "growth, with solid MoO2 favoured; the deposit rises steeply with a longer dose of Mo(CO)6, to several layers; the precursor by itself deposits more if its residues can form Mo2C", "175 °C": "unlimited growth, with solid MoO2 favoured; the precursor by itself deposits more if its residues can form Mo2C", "200 to 625 °C": "unlimited growth, with solid MoC favoured; the precursor by itself deposits more if its residues can form Mo2C", "650 °C": "unlimited growth, with solid MoC favoured"}, "°C": [100, 150, 200, 250, 300, 350, 400], "Mo in a cycle": [3.2, 14, 330, 5000, 12000, 800, 490], "Mo from the precursor alone, with no sink for its carbon": [0.16, 2.2, 3.1, 27, 50, 29, 18], "the same if its residues can form solids": [0.72, 13, 310, 3900, 35000, 130000, 110000], "Mo from the precursor alone, if its residues can form solids, and its carbon graphite, with no barrier": [0.73, 14, 320, 4600, 42000, 130000, 110000], "atoms a nm² in a cycle with longer doses of Mo(CO)6": {"125 °C": {"times as long": [1, 10, 100], "Mo": [4.4, 17, 140]}, "150 °C": {"times as long": [1, 10, 100], "Mo": [14, 110, 1100]}}, "C left in broken ligands by its first dose": [3.2, 5.4, 5.5, 6.4, 6.5, 5.7, 5.6]}, "r²SCAN+rVV10": {"outcomes": {"50 to 100 °C": "self-limited growth, with solid MoO2 favoured", "125 °C": "self-limited growth, with solid MoO2 favoured; the precursor by itself deposits more if its residues can form Mo2C", "150 to 175 °C": "growth, with solid MoO2 favoured; the deposit rises steeply with a longer dose of Mo(CO)6, to several layers; the precursor by itself deposits more if its residues can form Mo2C", "200 to 325 °C": "unlimited growth, with solid MoC favoured; the precursor by itself deposits more if its residues can form Mo2C", "350 °C": "unlimited growth, with solid C favoured; the precursor by itself deposits more if its residues can form Mo2C", "375 °C": "the equations couldn't be integrated", "400 to 425 °C": "unlimited growth, with solid C favoured; the precursor by itself deposits more if its residues can form Mo2C", "450 to 650 °C": "unlimited growth, with solid MoC favoured; the precursor by itself deposits more if its residues can form Mo2C"}, "°C": [100, 150, 200, 250, 300, 350, 400], "Mo in a cycle": [3.1, 5.6, 92, 1600, 12000, 5800, 220], "Mo from the precursor alone, with no sink for its carbon": [0.1, 0.5, 4.0, 0.75, 6.4, 14, 13], "the same if its residues can form solids": [0.15, 5.0, 82, 1300, 3300, 66000, 120000], "Mo from the precursor alone, if its residues can form solids, and its carbon graphite, with no barrier": [0.15, 5.6, 91, 1500, 16000, 120000, 120000], "atoms a nm² in a cycle with longer doses of Mo(CO)6": {"125 °C": {"times as long": [1, 10, 100], "Mo": [3.4, 6.1, 33]}, "150 °C": {"times as long": [1, 10, 100], "Mo": [5.6, 29, 260]}, "175 °C": {"times as long": [1, 10, 100], "Mo": [20, 170, 1600]}}, "still_changing_in_the_last_cycle": "75 °C", "C left in broken ligands by its first dose": [1.5, 5.5, 5.6, 6.8, 9.9, 11, 10]}, "optB88-vdW": {"outcomes": {"50 to 100 °C": "self-limited growth, with solid MoO2 favoured", "125 °C": "self-limited growth, with solid MoO2 favoured; the precursor by itself deposits more if its residues can form MoO2", "150 °C": "growth, with solid MoO2 favoured; the deposit rises steeply with a longer dose of Mo(CO)6, to several layers; the precursor by itself deposits more if its residues can form Mo2C", "175 to 225 °C": "unlimited growth, with solid MoO2 favoured; the precursor by itself deposits more if its residues can form Mo2C", "250 °C": "unlimited growth, with solid Mo2C favoured; the precursor by itself deposits more if its residues can form Mo2C", "275 to 325 °C": "unlimited growth, with solid MoC favoured; the precursor by itself deposits more if its residues can form Mo2C", "350 to 450 °C": "unlimited growth, with solid C favoured; the precursor by itself deposits more if its residues can form Mo2C", "475 to 600 °C": "unlimited growth, with solid MoC favoured; the precursor by itself deposits more if its residues can form Mo2C", "625 to 650 °C": "unlimited growth, with solid MoC favoured"}, "°C": [100, 150, 200, 250, 300, 350, 400], "Mo in a cycle": [3.1, 8.9, 190, 3100, 24000, 3900, 1900], "Mo from the precursor alone, with no sink for its carbon": [0.16, 1.1, 2.0, 41, 160, 100, 57], "the same if its residues can form solids": [0.42, 8.8, 190, 3000, 28000, 120000, 120000], "Mo from the precursor alone, if its residues can form solids, and its carbon graphite, with no barrier": [0.42, 8.8, 190, 3000, 28000, 120000, 120000], "atoms a nm² in a cycle with longer doses of Mo(CO)6": {"125 °C": {"times as long": [1, 10, 100], "Mo": [3.8, 10, 75]}, "150 °C": {"times as long": [1, 10, 100], "Mo": [8.9, 61, 580]}}, "C left in broken ligands by its first dose": [2.3, 5.3, 5.3, 5.4, 5.5, 5.3, 5.1]}, "RPBE": {"outcomes": {"50 °C": "no growth of Mo, with solid Mo4O11 favoured", "75 to 150 °C": "self-limited growth, with solid Mo4O11 favoured", "175 to 200 °C": "growth, with solid Mo4O11 favoured; the deposit rises steeply with a longer dose of Mo(CO)6, to several layers", "225 to 250 °C": "unlimited growth, with solid Mo4O11 favoured", "275 to 650 °C": "unlimited growth, with solid Mo2C favoured"}, "°C": [100, 150, 200, 250, 300, 350, 400], "Mo in a cycle": [2.9, 3.1, 9.2, 300, 6300, 27000, 70000], "Mo from the precursor alone, with no sink for its carbon": [0, 0.0063, 0.07, 0.17, 1.1, 5.0, 22], "the same if its residues can form solids": [0, 0.01, 0.11, 0.48, 0.17, 0.1, 0.28], "Mo from the precursor alone, if its residues can form solids, and its carbon graphite, with no barrier": [0, 0.011, 0.12, 0.31, 0.15, 0.098, 0.3], "atoms a nm² in a cycle with longer doses of Mo(CO)6": {"175 °C": {"times as long": [1, 10, 100], "Mo": [4.0, 13, 100]}, "200 °C": {"times as long": [1, 10, 100], "Mo": [9.2, 66, 640]}}, "where_the_layer_swings_from_cycle_to_cycle_so_that_the_last_ones'_mean_is_given": "325 °C", "C left in broken ligands by its first dose": [0.63, 4.9, 4.9, 4.9, 4.9, 4.8, 4.8], "at_50_°C_where_the_cycles_give_no_growth": {"left_on_each_nm2": {"O*": 24, "H*": 5.7, "Mo(CO)3*": 3.0, "Mo*": 0.081}, "most_limiting_step": "Mo(CO)3* → Mo(CO)2* + CO*, in the dose and purge of H2. Its barrier on the bare face is 0.96 eV. Made ten times faster both ways, it raises the growth a few cycles later from 7.3e-05 to 0.002, the most of 9 tried that pile up no residue. Over the last 20 of 200 more cycles the mean growth is 0.002 with that haste, and 7.3e-05 without."}}, "rev-vdW-DF2, if every adsorbate crowds every other": {"50 to 75 °C": "no growth of Mo, with solid C favoured", "100 to 425 °C": "no growth of Mo, with solid C favoured; the precursor by itself deposits more if its residues can form Mo2C", "450 to 550 °C": "no growth of Mo, with solid MoO2 favoured; the precursor by itself deposits more if its residues can form Mo2C", "575 °C": "unlimited growth, with solid MoC favoured; the precursor by itself deposits more if its residues can form Mo2C", "600 to 650 °C": "unlimited growth, with solid MoC favoured"}}, "one_simulated_cycle": {"about": "Cycle 100 of rev-vdW-DF2's simulation at 100 °C, on each nm². Only the largest amounts are given.", "doses": [{"dose": "Mo(CO)6", "gases_given_off_less_taken_up": {"CO2(g)": 14, "CO(g)": 4.7, "Mo(CO)6(g)": -3.2, "H2(g)": 0.54}, "left_after_its_purge": {"CO2*": 5.5, "MoO3*": 2.2, "MoO2*": 1.9, "H*": 1.4, "O*": 1.3, "CO*": 1.1}}, {"dose": "O3", "gases_given_off_less_taken_up": {"O2(g)": 30000000, "O3(g)": -20000000, "CO2(g)": 0.41, "H2(g)": 0.34}, "left_after_its_purge": {"O*": 12, "CO2*": 6.8, "MoO3*": 3.7, "H*": 0.78, "MoO2*": 0.34, "Mo*": 0.058}}, {"dose": "H2", "gases_given_off_less_taken_up": {"H2(g)": -0.87, "CO2(g)": 0.0095}, "left_after_its_purge": {"O*": 12, "CO2*": 6.8, "MoO3*": 3.7, "H*": 2.5, "MoO2*": 0.34, "Mo*": 0.058}}]}, "simulated_window_up_to_400_°C": {"rev-vdW-DF2": "none", "r²SCAN+rVV10": "none", "optB88-vdW": "none", "RPBE": "none", "agreement": "No functional has one.", "rev-vdW-DF2, if every adsorbate crowds every other": "none", "self-limited growth, without the window's other conditions": {"rev-vdW-DF2": "50 to 100 °C", "r²SCAN+rVV10": "50 to 125 °C", "optB88-vdW": "50 to 125 °C", "RPBE": "75 to 150 °C"}}}